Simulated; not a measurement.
{"formula": "Ti4ZnSiN2", "space_group": "P-6m2", "property": "optical response and colour of a metal", "method": {"name": "r²SCAN", "program": "dft", "known_error": "In our tests on 21 metals, its reflectance near 633 nm missed the measured one by 4 percentage points in the median, but by 19 to 28 in copper, TiN and AuAl₂, and in an earlier test by 38 in VN."}, "notes": ["The spectrum is that of independent particles, without local fields or spin–orbit coupling. The free electrons' damping isn't calculated, but taken as 0.1 eV. The transitions between bands are smeared by 0.1 eV, and their lifetimes, which would smooth peaks and dips, are left out.", "A reflectance is a flat surface's at normal incidence, and the colour is that of its mirror reflection in daylight. They and ε are means over polarisations. The film is free-standing and has that mean ε, and the sunlight is AM1.5G. The sphere is far smaller than the wavelength, and a value for a range is a mean over photon energy.", "The lowest plasmon is taken as the first energy at which ε₁ rises through zero with an ε₂ under 2, or under 5 if that zero is sharp. The strongest peak of energy loss can lie far higher. Over 8 eV ε₁ often grazes zero, so the plasmon can be many eV wide, and another zero could have counted. Its energy hasn't been tested against measurement."], "values": {"unscreened_plasma_energy_of_free_electrons_eV": 3.54, "least_unscreened_plasma_energy_over_polarisations_eV": 1.7, "polarisation_of_plasmon_and_onset": "across c", "lowest_plasmon_eV": 15.94, "interband_onset_eV": null, "reflectance_percent": {"450 nm": 49, "550 nm": 51, "633 nm": 52, "650 nm": 53}, "permittivity_at_633_nm": {"ε1": -0.43, "ε2": 17}, "interband_ε2": {"0.5 eV": 64, "0.75 eV": 60, "1 eV": 45, "1.25 eV": 31, "1.5 eV": 25, "2 eV": 17, "3 eV": 13, "5 eV": 9.5}, "plasmonic_quality_−ε1/ε2_at_633_nm": 0.02, "colour_CIELAB": {"L*": 77, "a*": 0, "b*": 2, "C*": 2}, "sunlight_absorbed_by_an_opaque_piece_percent": 42, "daylight_through_a_10_nm_film_percent": 26, "width_of_hyperbolic_range_eV": 0.0, "absorption_of_a_small_sphere_in_water_um2_per_um3": {"400 to 700 nm": 16, "700 to 1350 nm": 5.2}, "mean_interband_ε2_from_800_to_2500_nm": 44}, "structure": {"cell": {"a": 2.996, "c": 13.012}, "sites": [["Ti", "2g", 0, 0, 0.3455], ["Ti", "2h", "1/3", "2/3", 0.1689], ["Zn", "1a", 0, 0, 0], ["Si", "1d", "1/3", "2/3", 0.5], ["N", "2i", "2/3", "1/3", 0.2541]], "relaxed_in": "r²SCAN", "starting_structure": "a calculated one from the Open Quantum Materials Database"}, "ground_state": {"method": "r²SCAN", "program": "dft", "energy_above_hull_meV_per_atom": 78, "magnetic_order": "none"}, "notes_on_the_results": {"notes": ["The free electrons' plasma energy is 3.54 eV (4.2 across c and 1.7 along c). The plasmon is given for light polarised across c, where the crystal conducts best. That polarisation's ε₁ first rises through zero at 0.56 eV, but with an ε₂ of 63 that is too damped to count as a plasmon. The lowest zero that is sharp, or has little loss, is the plasmon at 15.94 eV.", "Up to 8 eV, the mean ε₂ of the transitions between bands has local peaks of 68 at 0.6 eV and 12 at 5.4 eV. For light polarised across c, the ε₂ of the transitions between bands is already over 1 at 0.3 eV, the lowest energy that is looked at, so no onset is given. A clear window, in which it stays under 1 just above the plasmon, is looked for only where the plasmon lies under 5 eV.", "At 633 nm, depending on the polarisation, it reflects 53% across c and 49% along c, a contrast of 3 points by the unrounded values.", "Between 0.5 and 5 eV, a small sphere of it in water absorbs with its most prominent peak at 4.25 eV, where its cross-section for each volume is 49 μm² per μm³ and ε is −0.08 + 7.2i for the polarisation that absorbs most. The sphere's plasmon needs ε₁ near −3.5 and a small ε₂.", "From 2.69 eV to 3.58 eV, ε₁ is negative for one polarisation and positive for another, and that is the widest of several such stretches. But to count as hyperbolic it has to be larger in size than ε₂ in both, and no such range is 0.05 eV wide. Within that stretch it comes nearest at 3.08 eV, where ε is −1.9 + 12i across c and 1.2 + 12i along c."]}, "run_times": {"this_property": ["r²SCAN single point with independent-particle optics (8 atoms, 900 k-points, 91 bands, k·p interpolation between the k-points): 60 s on 4 vCPUs (AMD EPYC)."]}}